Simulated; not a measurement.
{"formula": "Cs4CaGe3Br12", "space_group": "Im-3m", "property": "relaxed structure and formation energy", "method": {"name": "r²SCAN+rVV10", "program": "dft"}, "notes": ["A learned potential took the relaxation's first steps, and DFT finished it. No distortion of lower symmetry was looked for, except any that an order of spins or orbitals brings, so the crystal may be unstable against one.", "The hull is built from a list of measured and predicted phases of these elements, in the same method. Most of those were relaxed by a learned potential and then loosely by DFT, which in a few left the potential's cell as it was.", "A label such as Br1 counts that element's sites, in the structure's order.", "The formation energy is relative to bcc Cs, fcc Ca, diamond Ge and solid Br₂.", "Our list of phases has no other structure of this formula, so none was compared.", "The gap of a halide in r²SCAN+rVV10 is typically 25 to 35% too narrow, by our tests."], "caution": "Some of these results are doubtful; see the notes after them.", "values": {"formation_energy_eV_per_atom": -1.473, "energy_above_hull_meV_per_atom": 20, "cohesive_energy_eV_per_atom": 3.24, "band_gap_eV": 1.72, "density_g_per_cm3": 4.26, "volume_Å3_per_atom": 34.1, "magnetic_order": "none", "dimensions_of_bonding": 3, "is_polar": false, "nearest_neighbours_Å": {"Ge–Br": 2.73, "Ca–Br": 2.81, "Cs–Br": 3.92}, "neighbours": {"Cs": "12 Br at 3.92 Å [CsBr₁₂ cuboctahedron]", "Ca": "6 Br at 2.81 Å [CaBr₆ octahedron]", "Ge": "6 Br (2 at 2.73 and 4 at 2.77 Å) [GeBr₆ octahedron]", "Br1": "2 Ge at 2.77 Å (180° apart) and 4 Cs at 3.92 Å", "Br2": "1 Ge at 2.73 Å, 1 Ca at 2.81 Å and 4 Cs at 3.92 Å"}, "lowest_mixture_of_other_formulas": [{"formula": "CsGeBr3", "space_group": "R3m", "share_of_atoms": 0.75, "formation_energy_eV_per_atom": -1.239, "structure_is_from": "the Materials Project"}, {"formula": "CsCaBr3", "space_group": "I4/mcm", "share_of_atoms": 0.25, "formation_energy_eV_per_atom": -2.256, "structure_is_by_analogy": true}], "energy_above_that_mixture_meV_per_atom": 20}, "structure": {"cell": {"a": 11.09}, "sites": [["Cs", "8c", 0.25, 0.25, 0.25], ["Ca", "2a", 0, 0, 0], ["Ge", "6b", 0, 0.5, 0.5], ["Br", "12d", 0.25, 0, 0.5], ["Br", "12e", 0.2537, 0, 0]], "relaxed_in": "r²SCAN+rVV10", "before_relaxation": {"source": "a calculated one from the Alexandria database", "space_group": "Im-3m", "cell": {"a": 11.31}, "sites": [["Cs", "8c", 0.25, 0.25, 0.25], ["Ca", "2a", 0, 0, 0], ["Ge", "6b", 0, 0.5, 0.5], ["Br", "12d", 0.25, 0, 0.5], ["Br", "12e", 0.2537, 0, 0]]}}, "notes_on_the_results": {"notes": ["Through its 6 Br, Ca shares corners with 6 Ge. Through its 6 Br, Ge shares corners with 2 Ca and 4 Ge (Ge–Br–Ge 180°). That count leaves out Cs.", "No moments survive from a start with parallel spins.", "Whether the band gap is direct is left open, since the calculated cell is nearly 4 copies of a smaller one, whose bands it folds together."], "on_the_method": {"known_error": "On compounds with a large volume per atom in our tests, it missed measured formation enthalpies by 0.06 eV per atom and volumes by 1.7% on average. Its competing phases and elements may have used any of our builds. Put on one zero, their energies agreed within 0.13 meV per atom in nine of ten, but about one magnetic run in fifty ended in another state."}}, "run_times": {"relaxation_and_ground_state": ["The learned potential PET-MAD, first guess at the structure, which DFT may not use (20 atoms): 9 s on 4 vCPUs (Intel Xeon).", "r²SCAN+rVV10 single point, 2 runs (20 atoms): 24 s (3×3×3 k-mesh, spin-polarised) and 31 s (4×4×4 k-mesh) on 4 vCPUs (Intel Xeon).", "r²SCAN+rVV10 relaxation (20 atoms, 3×3×3 k-mesh, 5 steps): 15 s on 16 vCPUs (Intel Xeon).", "r²SCAN+rVV10 single point with band energies, 2 runs (20 atoms, 3×3×3 k-mesh): 7 s (bands at 9 k-points) and 18 s (bands at 22 k-points) on 16 vCPUs (Intel Xeon).", "Together these used 15 vCPU-minutes."]}}